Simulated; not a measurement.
{"formula": "ErPt2", "space_group": "Fd-3m", "property": "relaxed structure and ground state", "method": {"name": "r²SCAN+D4", "program": "our DFT code", "in_general": "The crystal is relaxed with density functional theory in our DFT code, a plane-wave PAW code, using r²SCAN+D4, with spin. That is r²SCAN, a meta-GGA functional, with the D4 correction for dispersion forces. DFT starts from a learned potential's guess (PET-MAD or PET-OMat) where that lies near the starting structure, and from the starting structure too where the guess goes far. A few collinear magnetic orders are tried wherever a moment survives, and the relaxation keeps the starting symmetry unless such an order lowers it. All this is at 0 K, for perfectly ordered crystals, without zero-point energy, spin–orbit coupling or a Hubbard U. D4 adds an attraction between pairs of atoms, whose strength goes by their elements, their numbers of neighbours and their estimated charges, and a term for triples. For many elements the pairs' strength can change abruptly with the number of neighbours, which put steps of up to 40 meV per atom in the energies of their measured crystals as we scaled the cells. Such steps turned up with Be, Na, Mg, K, Ca, Cr, Mn, Fe, Co, Ni, Rb, Sr, Tc, Ru, Pd, In, Sn, Cs, Ba, Eu, Re, Os, Tl and Pb, though seldom with some of them. Smaller ones, of up to about 7 meV per atom, also turned up with some of the other elements, most often Mo and W.", "caveats": ["Holding 4f in the core leaves false steps in formation energy. Beyond La's own error against measurement, our sesquioxides in plain r²SCAN are bound too weakly by 0.4 eV for each Pr, 0.25 for Nd and 0.1 for Sm, and too strongly by up to 0.1 for Tb to Er and 0.2 for Tm.", "The steps are smaller in alloys. The energy above competing phases mostly cancels these steps. A frozen 4f shell overstates the lanthanides' contraction. In our r²SCAN tests against measured cells, insulators' volumes were typically 2% too large with Pr or Nd and 1 to 2% too small with Dy to Tm, against 0.5% too large with Y, La or Lu.", "Our PAW files hold the 4f electrons of Er in the core, as those of a trivalent ion, so its 4f moments and levels are left out unless a method treats that shell by name."]}, "notes": ["Er is calculated as trivalent, with its 4f electrons held in the core, so their moment and levels are left out. Its PAW file is pslibrary's, regenerated by Quantum ESPRESSO 7.5's atomic code with an added f projector that was set by agreement with VASP.", "Holding 4f in the core leaves false steps in formation energy. Beyond La's own error against measurement, our sesquioxides in plain r²SCAN are bound too weakly by 0.4 eV for each Pr, 0.25 for Nd and 0.1 for Sm, and too strongly by up to 0.1 for Tb to Er and 0.2 for Tm. Gd's and Lu's, with 4f in the valence, are 0.15 and 0.2 too weak on that scale. The steps are smaller in alloys. The energy above competing phases mostly cancels these steps. A frozen 4f shell overstates the lanthanides' contraction. In our r²SCAN tests against measured cells, insulators' volumes were typically 2% too large with Pr or Nd and 1 to 2% too small with Dy to Tm, against 0.5% too large with Y, La or Lu."], "values": {"volume_Å3_per_atom": 18.15, "density_g_per_cm3": 17.0, "band_gap_eV": 0.0, "magnetic_order_without_4f_moments": "none"}, "structure": {"origin_choice": 2, "cell": {"a": 7.58}, "sites": [["Er", "8a", 0.125, 0.125, 0.125], ["Pt", "16d", 0.5, 0.5, 0.5]], "relaxed_in": "r²SCAN+D4", "starting_structure": "a measured one from the Crystallography Open Database", "before_relaxation": {"space_group": "Fd-3m", "origin_choice": 2, "cell": {"a": 7.575}, "sites": [["Er", "8a", 0.125, 0.125, 0.125], ["Pt", "16d", 0.5, 0.5, 0.5]]}}, "measured": ["Measured at an unlisted temperature: a = 7.575 Å (Transactions of the Metallurgical Society of AIME 236, 1509, 1966; COD 1524291). The relaxed volume is 0.2% larger."], "notes_on_the_results": {"notes": ["Relaxed ErPt₂: space group Fd-3m, 6 atoms in the primitive cell, 18.15 Å³ per atom, 17.00 g/cm³", "Neighbours: Er has 12 Pt at 3.14 Å and 4 Er at 3.28 Å. Pt has 6 Pt at 2.68 Å and 6 Er at 3.14 Å [icosahedron].", "Formation energy: −1.200 eV per atom, from hcp Er (space group P6_3/mmc; taken without spin, though weak 5d moments would lower it by about 20 meV per atom) and fcc Pt (space group Fm-3m).", "Magnetism: no moments. No lower state came from starting with parallel or opposed spins. Er's 4f moment is left out, since its 4f electrons are held in the core.", "Band gap (r²SCAN+D4): none, so it is a metal. The density of states at the Fermi level, averaged over about 0.1 eV, is 0.52 per eV per atom."]}, "run_times": {"this_calculation": ["Our DFT code, r²SCAN+D4 single point, 11 runs: from 4 s (6 atoms, 432 k-points, light settings) to 21 s (12 atoms, 256 k-points, spin-polarised, light settings) on 4 vCPUs (Intel Xeon), summing to 91 s.", "Our DFT code, r²SCAN+D4 single point (12 atoms, 216 k-points, spin-polarised, light settings): 21 s on 16 vCPUs (Intel Xeon).", "Our DFT code, r²SCAN+D4 relaxation (6 atoms, 7×7×7 k-mesh, 5 steps): 7 s on 4 vCPUs (Intel Xeon).", "Our DFT code, r²SCAN+D4 single point with band energies (6 atoms, 432 k-points, bands at 72 k-points): 9 s on 4 vCPUs (Intel Xeon).", "Together these used 13 vCPU-minutes."]}}